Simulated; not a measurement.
{"formula": "PtF4", "space_group": "Fdd2", "property": "electronic permittivity and Born charges", "method": {"name": "HSE06 perturbation theory, with the ions held, on the structure from r²SCAN", "program": "dft", "known_error": "In our tests of HSE06 on 19 crystals without moments, the electronic permittivity was typically 2% from the measured one, and at worst 35% too low."}, "notes": ["The indices and the reflectance, at normal incidence, hold well below the gap and above the vibrations, and the polarisability is by Clausius and Mossotti's relation. A single permittivity is a mean over directions, and the single index and the reflectance follow from the mean electronic permittivity. The principal indices are listed lowest first, and the birefringence is their spread.", "Tensors have x along a and y in the plane of a and b, and a Born tensor is that of the atom at its site's listed position, with a row for each direction of the field. An element's sites are numbered in the structure's order.", "The structure's stability wasn't tested in HSE06.", "The values leave out spin–orbit coupling.", "The remaining notes are on the crystal's structure and ground state.", "In our tests on compounds of Rh, Ir, Pd, Pt or Au with oxygen or a halogen, the gap in r²SCAN was typically 30 to 50% narrower than HSE06's, which may itself be too wide.", "With spin–orbit coupling a gap in r²SCAN is usually too narrow, so it needn't be nearer the real one than the gap without."], "values": {"electronic_permittivity": 3.06, "refractive_index": 1.75, "principal_refractive_indices": [1.639, 1.798, 1.808], "birefringence": 0.169, "reflectance_below_the_gap": 0.074, "electronic_polarisability_Å3_per_formula_unit": 6.19, "electronic_permittivity_tensor": [[3.27, 0, 0], [0, 3.23, 0], [0, 0, 2.69]], "born_charges_e": [{"site": "Pt", "mean": 3.24, "tensor": [[3.6, -0.39, 0], [0, 3.56, 0], [0, 0, 2.54]]}, {"site": "F1", "mean": -0.63, "tensor": [[-0.65, -0.18, 0.4], [-0.24, -0.55, 0.34], [0.28, 0.18, -0.68]]}, {"site": "F2", "mean": -0.99, "tensor": [[-1.15, -0.98, -0.57], [-0.95, -1.23, -0.54], [-0.39, -0.32, -0.59]]}]}, "structure": {"cell": {"a": 9.288, "b": 9.568, "c": 5.732}, "sites": [["Pt", "8a", 0, 0, 0], ["F", "16b", 0.1181, 0.0857, 0.7766], ["F", "16b", 0.12, 0.0878, 0.2602]], "relaxed_in": "r²SCAN", "starting_structure": "a measured one from the Crystallography Open Database"}, "ground_state": {"method": "r²SCAN", "program": "dft", "energy_above_hull_meV_per_atom": 0, "magnetic_order": "none"}, "run_times": {"this_property": ["HSE06 single point (10 atoms, 32 k-points): 22 s on 16 vCPUs (AMD EPYC).", "HSE06 DFPT permittivity and Born charges with their ground state (10 atoms, 32 k-points): 90 s on 16 vCPUs (Intel Xeon).", "Together these used 30 vCPU-minutes."]}}